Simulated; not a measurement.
{"formula": "BaZnF6", "space_group": "R-3m", "property": "Bader charges", "method": {"name": "r²SCAN, with Bader's analysis of the density", "program": "our DFT code", "known_error": "In our tests on over 100 crystals, our DFT code's and VASP's mean charges of an element differed by 0.01 e in the median, and by about 0.3 e at most, in perchlorates, where our DFT code's match a calculation with all the electrons."}, "notes": ["A Bader charge is not an oxidation state: in a salt it's usually smaller, and in an alloy it also counts how the atoms share the space.", "Our own script averages the atoms' charges, and gives any maximum of the density on a bond between two like atoms of a non-metal or metalloid to those atoms.", "The remaining notes are on the crystal's structure and ground state.", "r²SCAN can choose the wrong magnetic order, or give one to a crystal that really has none."], "caution": "The crystal's structure or ground state is in some doubt; see the notes after the results.", "structure": {"cell": {"a": 7.424, "c": 7.057}, "sites": [["Ba", "3a", 0, 0, 0], ["Zn", "3b", 0, 0, 0.5], ["F", "18h", 0.1156, 0.8844, 0.6612]], "relaxed_in": "r²SCAN", "starting_structure": "a calculated one from the Alexandria database"}, "values": {"mean_charges_e": {"Ba": 1.79, "Zn": 1.83, "F": -0.6}, "mean_basin_volumes_Å3": {"Ba": 22.5, "Zn": 6.7, "F": 13.8}}, "ground_state": {"method": "r²SCAN", "program": "our DFT code", "energy_above_hull_meV_per_atom": 75, "magnetic_order": "antiferromagnetic"}, "notes_on_the_results": {"notes": ["The remaining notes are on the crystal's structure and ground state.", "The crystal's relaxation began in space group C2/m with 8 atoms in the primitive cell, and ended within 0.03 Å of the higher symmetry of space group R-3m.", "In r²SCAN, a gap as narrow as this crystal's is often half the real one, or less."]}, "run_times": {"this_property": ["Our DFT code, r²SCAN single point with Bader charges (32 atoms, 96 k-points, spin-polarised): 41 s on 16 vCPUs (AMD EPYC)."]}}